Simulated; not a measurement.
{"material": "amorphous SiO₂/largely crystalline HfO₂ with an oxide layer of 50% Ac and 50% Ce, at 3.6×10¹⁴ cations/cm²", "family": "thinner and thicker dipole layers between amorphous silica and largely crystalline hafnia", "design": {"dopant": "Ce", "codopant": "Ac", "share": 50, "cations": 4}, "added_cations_1e14_per_cm2": {"Ac": 1.81, "Ce": 1.81}, "method": "Learned potentials made this structure. NEP89 quenched the two films, and PET-MAD relaxed them, and then, with every mass set to 25 u, melted the middle of the stack at 5000 K, held it at 3200 K for 4.5 ps, cooled it to 1400 K in 9 ps and then to 100 K, and relaxed it. r²SCAN at 500 eV (PAW, Γ point, dipole correction) then relaxed it for up to 12 steps, towards 0.12 eV/Å. Atoms tagged 0 stayed where the potentials put them, and those tagged 2 moved as one body. The undoped stacks' and crystalline oxides' values were calculated beforehand in the DFT code, with the same PAW files. A threshold shift is the vacuum step of a blank, which is the same stack with a layer of HfO₂, less this stack's. The blank's layer has as many cations as this one. What HSE06 adds to the blank is taken from a blank with eight. No cell was tested for whether bonds still join the silica to the hafnia.", "check_against_measurements": "At this dose the method failed its check. With La, Al and Y, mean shifts from the blank were 0.165 V off, where predicting no shift gives 0.166, though the three came out in the measured order. From the stack with no layer, which wasn't the check's zero, they were 0.05 V off. The measured values were interpolated or scaled from other doses, and the other elements and quantities are unchecked at this one. No measured shift was compared for Ac. No measured shift was compared for Ce.", "limits": "There is no silicon channel, gate metal or fixed charge, and the layer was put at the interface by hand. The potentials have no explicit long-range electrostatics. PET-MAD's energies favour large dipoles more than r²SCAN's do, so it probably exaggerates differences between layers. The slab's free faces can set its gap. The melt's height is fixed by an assumed volume for each oxide, which the added thickness mostly repeats.", "note": "This is one small glass. Its step scatters from glass to glass by 0.6 to 1.2 V, depending on the layer, so only the mean of many is a prediction. A state's shares are as the DFT code divides it among the atoms, and another division would give other shares.", "zero_of_the_shifts": "The blank only adds HfO₂ to HfO₂, which should shift nothing, yet its vacuum step lies 0.21 ± 0.05 V from that of the stack with no layer, for an unknown cause. So the zero of these shifts is unsure by about that much, and those from the blank were mostly more negative than the measured ones.", "threshold_shift_of_all_cells_V": {"mean": -0.385, "standard_error": 0.079, "cells": 124, "mean_from_the_stack_with_no_layer": -0.179}, "r2SCAN": {"vacuum_step_hafnia_less_silica_eV": -0.626, "slab_gap_eV": 1.656, "highest_filled_state_shares": {"O": 0.96, "Si": 0.0, "Hf": 0.04, "Ce": 0.0, "Ac": 0.0}, "lowest_empty_state_shares": {"O": 0.03, "Si": 0.0, "Hf": 0.0, "Ce": 0.96, "Ac": 0.0}, "threshold_shift_V": -0.493, "largest_force_left_eV_per_angstrom": 0.052, "dopants": {"Ac": {"effective_coordination_number": 6.83, "oxygen_bond_angstrom": 2.63, "share_of_its_oxygens_on_Si": 0.27, "share_of_its_oxygens_on_Hf": 0.73}, "Ce": {"effective_coordination_number": 3.88, "oxygen_bond_angstrom": 2.135, "share_of_its_oxygens_on_Si": 0.33, "share_of_its_oxygens_on_Hf": 0.78}}, "Si_O_Si_bridges": 45, "oxygens_on_one_Si": 6, "O_O_bonds": 0}, "HSE06_on_that_structure": {"vacuum_step_hafnia_less_silica_eV": -0.704, "slab_gap_eV": 3.31}, "structure_from_the_learned_potentials": {"cell_angstrom": [10.5, 10.5, 28.0], "elements": "O O O O Si O O Si O O O Si O O Si O O Si O O O O O O O O O O Si O Si O Si O O Si O Si O O O O Si O Si O O Si O O Si Si Si O O Si O O O O O Si Si O Si Si O Si Si Si O O O O O O O O O O O Hf Hf O Hf Hf O O O O O O O O O O O O O Hf O Hf O Hf O O O Hf O O O O Hf O O O O O Hf O Hf O Hf Hf Hf Hf Hf Hf Hf Hf O O O Hf Hf O O Hf O O O Hf O Hf O O O O Ce O O O Ce Ac Ac", "tags": "10111101010011110011001101001001100010001001010101010111000000010100100111211111222121211122212122222212121112221111221211211111212212222222111211111111111", "positions_angstrom": [[1.27, 1.879, 9.837], [8.316, 8.392, 5.307], [4.511, 4.483, 12.061], [2.48, 8.567, 11.28], [1.368, 1.87, 11.483], [1.072, 5.319, 11.823], [6.318, 6.711, 5.129], [7.581, 1.879, 13.667], [1.421, 1.264, 5.382], [6.362, 0.908, 10.235], [6.534, 1.057, 5.807], [5.37, 5.598, 5.82], [4.419, 6.931, 11.229], [4.405, 5.109, 9.417], [8.962, 8.836, 12.282], [2.845, 2.214, 11.975], [9.181, 1.003, 5.449], [1.27, 0.757, 8.679], [8.38, 10.197, 11.64], [0.239, 2.863, 12.085], [0.269, 9.429, 5.583], [5.67, 9.144, 5.615], [7.981, 7.547, 11.902], [3.299, 7.478, 8.929], [2.613, 5.385, 7.423], [6.642, 5.56, 10.878], [7.86, 4.992, 7.985], [8.038, 2.604, 7.165], [5.02, 5.404, 10.896], [3.978, 0.631, 5.583], [2.709, 4.539, 6.039], [8.941, 6.338, 9.751], [3.737, 8.113, 10.357], [3.137, 3.019, 6.336], [5.168, 0.045, 7.881], [8.206, 8.943, 8.207], [1.077, 0.315, 11.97], [0.126, 0.5, 5.966], [1.202, 4.577, 5.447], [2.591, 0.856, 7.753], [8.001, 2.252, 12.094], [9.595, 8.329, 7.629], [6.825, 8.054, 5.89], [6.74, 2.931, 14.503], [2.78, 1.459, 6.252], [4.734, 9.356, 10.143], [8.992, 4.563, 5.645], [8.133, 6.106, 11.13], [10.44, 6.802, 5.655], [2.314, 2.342, 15.036], [10.389, 5.257, 6.128], [1.135, 9.46, 11.08], [3.793, 6.082, 8.264], [10.399, 8.549, 11.595], [9.78, 3.968, 9.989], [7.27, 0.871, 11.57], [3.939, 5.173, 5.152], [8.042, 10.459, 7.642], [7.034, 8.044, 7.519], [0.086, 0.824, 7.578], [4.993, 6.322, 7.221], [9.786, 8.22, 6.013], [7.77, 4.099, 6.635], [7.293, 9.183, 9.547], [9.235, 4.966, 8.854], [5.904, 10.11, 9.32], [6.305, 4.276, 5.977], [5.329, 0.082, 6.258], [10.342, 4.354, 11.531], [7.97, 1.132, 6.53], [10.423, 5.112, 7.762], [1.107, 9.843, 9.497], [4.749, 4.93, 16.952], [5.023, 7.313, 13.902], [5.582, 7.15, 22.817], [9.899, 9.349, 16.689], [4.956, 2.4, 16.527], [6.681, 2.774, 18.422], [4.342, 0.107, 19.24], [9.969, 5.9, 16.871], [8.345, 1.898, 21.055], [1.625, 8.895, 22.444], [4.211, 0.147, 21.344], [2.572, 8.3, 14.584], [9.458, 3.649, 21.344], [8.894, 5.262, 18.375], [5.623, 5.393, 20.861], [1.586, 7.785, 18.134], [4.112, 4.102, 14.566], [6.994, 5.617, 18.168], [8.024, 7.145, 22.87], [2.772, 0.146, 22.868], [3.096, 5.397, 21.056], [9.362, 0.19, 19.231], [0.331, 7.148, 22.816], [4.26, 3.69, 19.268], [5.582, 3.646, 22.819], [0.374, 8.895, 20.859], [2.772, 3.646, 22.871], [1.624, 5.396, 22.443], [8.023, 0.146, 22.868], [6.877, 8.895, 22.445], [8.962, 5.114, 12.13], [1.625, 1.894, 22.444], [8.462, 3.624, 16.954], [0.373, 5.397, 20.857], [2.838, 1.919, 17.732], [6.548, 3.819, 16.367], [4.165, 7.187, 19.134], [3.095, 1.898, 21.055], [8.347, 8.896, 21.055], [8.344, 5.397, 21.054], [3.149, 3.598, 16.343], [9.645, 3.524, 19.237], [8.886, 8.773, 13.891], [3.89, 0.261, 14.309], [8.023, 3.648, 22.871], [5.623, 1.888, 20.862], [10.37, 9.006, 18.64], [0.372, 1.887, 20.86], [4.364, 8.976, 14.937], [7.58, 0.638, 17.013], [6.875, 1.894, 22.446], [8.538, 1.903, 18.16], [3.206, 9.018, 18.649], [5.152, 5.488, 18.784], [1.148, 2.255, 18.777], [1.31, 5.967, 17.322], [4.21, 3.648, 21.348], [4.875, 1.918, 18.519], [2.772, 7.146, 22.869], [5.623, 8.894, 20.861], [3.752, 9.358, 16.82], [9.461, 0.147, 21.342], [6.875, 5.396, 22.446], [3.095, 8.896, 21.054], [0.332, 3.648, 22.813], [4.21, 7.148, 21.345], [5.583, 0.147, 22.817], [0.331, 0.147, 22.816], [8.685, 1.039, 14.47], [8.288, 9.949, 15.636], [1.702, 4.161, 18.065], [9.461, 7.147, 21.342], [7.124, 5.497, 15.378], [1.555, 10.285, 18.618], [2.203, 5.426, 15.718], [6.398, 0.799, 12.997], [7.054, 7.029, 14.211], [9.482, 7.169, 19.167], [6.582, 8.868, 15.423], [0.014, 1.745, 17.339], [4.244, 2.336, 13.55], [1.685, 0.234, 15.785], [2.811, 6.042, 13.383]]}, "structure_after_r2SCAN": {"cell_angstrom": [10.5, 10.5, 28.0], "elements": "O O O O Si O O Si O O O Si O O Si O O Si O O O O O O O O O O Si O Si O Si O O Si O Si O O O O Si O Si O O Si O O Si Si Si O O Si O O O O O Si Si O Si Si O Si Si Si O O O O O O O O O O O Hf Hf O Hf Hf O O O O O O O O O O O O O Hf O Hf O Hf O O O Hf O O O O Hf O O O O O Hf O Hf O Hf Hf Hf Hf Hf Hf Hf Hf O O O Hf Hf O O Hf O O O Hf O Hf O O O O Ce O O O Ce Ac Ac", "tags": "10111101010011110011001101001001100010001001010101010111000000010100100111211111222121211122212122222212121112221111221211211111212212222222111211111111111", "positions_angstrom": [[1.226, 1.908, 9.797], [8.316, 8.392, 5.307], [4.51, 4.53, 12.094], [2.424, 8.566, 11.266], [1.32, 1.931, 11.439], [1.02, 5.329, 11.71], [6.318, 6.711, 5.129], [7.345, 2.091, 13.652], [1.421, 1.264, 5.382], [6.287, 0.94, 10.23], [6.534, 1.057, 5.807], [5.37, 5.598, 5.82], [4.389, 6.965, 11.217], [4.398, 5.127, 9.43], [8.857, 8.962, 12.298], [2.776, 2.353, 11.9], [9.181, 1.003, 5.449], [1.27, 0.757, 8.679], [8.299, 10.32, 11.62], [0.146, 2.862, 12.06], [0.269, 9.429, 5.583], [5.67, 9.144, 5.615], [7.964, 7.61, 11.909], [3.285, 7.486, 8.91], [2.613, 5.385, 7.423], [6.617, 5.639, 10.894], [7.86, 4.992, 7.985], [8.038, 2.604, 7.165], [5.0, 5.44, 10.915], [3.978, 0.631, 5.583], [2.709, 4.539, 6.039], [8.936, 6.346, 9.755], [3.701, 8.133, 10.338], [3.137, 3.019, 6.336], [5.168, 0.045, 7.881], [8.206, 8.943, 8.207], [1.082, 0.378, 11.939], [0.126, 0.5, 5.966], [1.202, 4.577, 5.447], [2.591, 0.856, 7.753], [7.781, 2.416, 12.072], [9.595, 8.329, 7.629], [6.825, 8.054, 5.89], [6.428, 3.098, 14.476], [2.78, 1.459, 6.252], [4.694, 9.377, 10.141], [8.992, 4.563, 5.645], [8.118, 6.156, 11.143], [10.44, 6.802, 5.655], [2.009, 2.717, 14.963], [10.389, 5.257, 6.128], [1.094, 9.506, 11.096], [3.793, 6.082, 8.264], [10.328, 8.664, 11.672], [9.718, 3.937, 9.972], [7.154, 0.97, 11.595], [3.939, 5.173, 5.152], [8.042, 10.459, 7.642], [7.034, 8.044, 7.519], [0.086, 0.824, 7.578], [4.993, 6.322, 7.221], [9.786, 8.22, 6.013], [7.77, 4.099, 6.635], [7.276, 9.194, 9.542], [9.235, 4.966, 8.854], [5.885, 10.123, 9.332], [6.305, 4.276, 5.977], [5.329, 0.082, 6.258], [10.282, 4.36, 11.501], [7.97, 1.132, 6.53], [10.423, 5.112, 7.762], [1.083, 9.852, 9.503], [4.326, 5.287, 16.947], [4.74, 7.739, 13.796], [5.088, 7.582, 22.801], [9.531, 9.72, 16.674], [4.49, 2.73, 16.501], [6.211, 3.1, 18.372], [3.833, 0.538, 19.228], [9.453, 6.373, 16.735], [7.851, 2.331, 21.039], [1.131, 9.328, 22.427], [3.717, 0.579, 21.328], [2.272, 8.545, 14.613], [8.964, 4.081, 21.328], [8.454, 5.695, 18.288], [5.129, 5.825, 20.845], [1.154, 8.142, 18.088], [3.87, 4.464, 14.593], [6.562, 6.066, 18.184], [7.53, 7.577, 22.853], [2.278, 0.578, 22.852], [2.602, 5.829, 21.04], [8.881, 0.581, 19.203], [-0.163, 7.58, 22.799], [3.794, 4.126, 19.258], [5.088, 4.078, 22.803], [-0.12, 9.327, 20.842], [2.279, 4.078, 22.855], [1.13, 5.828, 22.427], [7.53, 0.578, 22.851], [6.383, 9.327, 22.428], [8.93, 5.136, 12.116], [1.131, 2.326, 22.427], [7.982, 4.024, 16.931], [-0.121, 5.829, 20.841], [2.33, 2.437, 17.75], [6.076, 4.115, 16.289], [3.721, 7.588, 19.129], [2.601, 2.33, 21.039], [7.853, 9.328, 21.038], [7.85, 5.829, 21.037], [2.715, 4.02, 16.279], [9.179, 3.958, 19.208], [8.624, 8.998, 13.893], [3.597, 0.563, 14.317], [7.529, 4.08, 22.855], [5.129, 2.32, 20.845], [9.951, 9.405, 18.645], [-0.122, 2.32, 20.843], [4.012, 9.298, 14.968], [7.226, 1.033, 16.883], [6.381, 2.327, 22.429], [8.076, 2.27, 18.13], [2.766, 9.39, 18.642], [4.717, 5.907, 18.764], [0.645, 2.874, 18.783], [0.824, 6.449, 17.074], [3.716, 4.08, 21.331], [4.364, 2.337, 18.519], [2.279, 7.578, 22.853], [5.129, 9.326, 20.845], [3.361, 9.738, 16.833], [8.967, 0.579, 21.326], [6.382, 5.828, 22.429], [2.601, 9.328, 21.038], [-0.162, 4.08, 22.797], [3.716, 7.58, 21.328], [5.089, 0.58, 22.801], [-0.162, 0.579, 22.799], [8.503, 1.33, 14.46], [7.963, 10.265, 15.606], [1.175, 4.718, 17.962], [8.967, 7.579, 21.326], [6.62, 5.777, 15.269], [1.121, 10.618, 18.542], [1.757, 5.741, 15.536], [6.279, 0.878, 13.02], [6.724, 7.362, 14.16], [9.03, 7.577, 19.138], [6.289, 9.125, 15.425], [-0.417, 2.202, 17.37], [4.002, 2.63, 13.609], [1.295, 0.66, 15.896], [2.625, 6.332, 13.299]]}, "run_times": ["melt and quench of 2 cells with the learned potential PET-MAD, 64 runs (155 atoms): 1,849 to 4,348 s each on 4 vCPUs (AMD EPYC, Intel Xeon).", "r²SCAN relaxation, 128 runs (155 atoms): 403 to 8,822 s each on 16 vCPUs (AMD EPYC, Intel Xeon).", "HSE06 single point, 4 runs (155 atoms): 722 to 1,228 s each on 16 vCPUs (AMD EPYC, Intel Xeon)."]}